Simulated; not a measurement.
{"material": "amorphous SiO₂/largely crystalline HfO₂ with an oxide layer of 75% P and 25% Al", "family": "dipole layers between amorphous silica and largely crystalline hafnia", "design": {"dopant": "P", "codopant": "Al", "share": 25}, "added_cations_1e14_per_cm2": {"Al": 1.81, "P": 5.44}, "method": "Learned potentials made this structure. NEP89 quenched the two films, and PET-MAD relaxed them, and then, with every mass set to 25 u, melted the middle of the stack at 5000 K, held it at 3200 K for 4.5 ps, cooled it to 1400 K in 9 ps and then to 100 K, and relaxed it. r²SCAN at 500 eV (PAW, Γ point, dipole correction) then relaxed it for up to 12 steps, towards 0.12 eV/Å. Atoms tagged 0 stayed where the potentials put them, and those tagged 2 moved as one body. The undoped stacks' and crystalline oxides' values were calculated beforehand in the DFT code, with the same PAW files. A threshold shift is the vacuum step of a blank, which is the same stack with a layer of HfO₂, less this stack's. In trials with P alone, no chain of bonds joined the silica to the hafnia in 3 of 16 cells. The shift of such a cell is that of two separate faces with the oxide between them, and not of a bonded gate stack.", "check_against_measurements": "This method missed its check: for six elements, differences between mean shifts were 0.32 V off, where 0.25 was allowed and predicting no change gives 0.44. That supports a large change's direction, and not its size. The other quantities are unchecked. Measured with Al alone, in other stacks: +40 mV for each 10¹⁴/cm² (Suarez-Segovia et al., IEEE Electron Device Letters), and +0.12 V for 0.56 nm of its oxide (Zheng et al., IEEE Transactions on Electron Devices, 2022). No measured shift was compared for P.", "limits": "There is no silicon channel, gate metal or fixed charge, and the layer was put at the interface by hand. The potentials have no explicit long-range electrostatics. PET-MAD's energies favour large dipoles more than r²SCAN's do, so it probably exaggerates differences between layers. The slab's free faces can set its gap. The melt's height is fixed by an assumed volume for each oxide, which the added thickness mostly repeats.", "note": "This is one small glass. Its step scatters from glass to glass by 0.6 to 1.2 V, depending on the layer, so only the mean of many is a prediction. A state's shares are as the DFT code divides it among the atoms, and another division would give other shares.", "zero_of_the_shifts": "The blank only adds HfO₂ to HfO₂, which should shift nothing, yet its vacuum step lies 0.26 ± 0.05 V from that of the stack with no layer, for an unknown cause. So the zero of these shifts is unsure by about that much, and those from the blank were mostly more negative than the measured ones.", "threshold_shift_of_all_cells_V": {"mean": -0.291, "standard_error": 0.093, "cells": 126, "mean_from_the_stack_with_no_layer": -0.027}, "r2SCAN": {"vacuum_step_hafnia_less_silica_eV": -2.577, "slab_gap_eV": 3.439, "highest_filled_state_shares": {"O": 0.94, "Si": 0.0, "Hf": 0.02, "P": 0.04, "Al": 0.0}, "lowest_empty_state_shares": {"O": 0.39, "Si": 0.0, "Hf": 0.61, "P": 0.0, "Al": 0.0}, "threshold_shift_V": 1.159, "largest_force_left_eV_per_angstrom": 0.1, "dopants": {"Al": {"effective_coordination_number": 3.92, "oxygen_bond_angstrom": 1.738, "share_of_its_oxygens_on_Si": 0.5, "share_of_its_oxygens_on_Hf": 0.0}, "P": {"effective_coordination_number": 3.87, "oxygen_bond_angstrom": 1.532, "share_of_its_oxygens_on_Si": 0.17, "share_of_its_oxygens_on_Hf": 0.58}}, "Si_O_Si_bridges": 44, "oxygens_on_one_Si": 8, "O_O_bonds": 0}, "structure_from_the_learned_potentials": {"cell_angstrom": [10.5, 10.5, 30.0], "elements": "O O O O O O Si O O O O O Si Si O O Si O O Si O O Si Si O O O Si O Si Si O O O O O Si O O O Si O O Si Si Si O Si Si Si Si Si O O Si Si O O O O O Si O O Si O O O O O O O Hf O Hf Hf O Hf Hf Hf O Hf O O O O O O O Hf Hf O Hf Hf O O O O Hf O O O Hf O O O O Hf O O O O O Hf O O O Hf Hf Hf O Hf O O O Hf Hf O O O O O O O O O O Hf Hf O O O Hf O O P O O O O P O P O O Al P O P O O O O P Al O O O O O", "tags": "11011101000011110100001111110101011001101010001011111001111110011000000121112121222212212121211121221121211211122111211112222122112212222121112211111111111111111111111111", "positions_angstrom": [[9.268, 2.09, 11.566], [0.617, 0.302, 11.209], [5.738, 10.232, 6.329], [5.076, 5.89, 13.176], [3.205, 4.08, 12.925], [4.414, 1.305, 10.835], [6.43, 6.566, 7.558], [1.544, 5.606, 11.677], [1.25, 0.537, 7.442], [0.655, 1.933, 5.322], [3.642, 8.702, 6.768], [6.142, 5.999, 9.079], [8.583, 5.426, 12.076], [4.968, 6.598, 10.042], [10.059, 1.323, 9.081], [2.402, 10.233, 12.949], [0.728, 7.141, 7.958], [2.267, 1.819, 9.454], [9.621, 7.134, 5.412], [8.644, 1.46, 8.297], [10.139, 5.967, 7.716], [3.02, 0.403, 5.649], [4.483, 4.731, 12.223], [1.388, 0.224, 14.135], [6.055, 8.287, 13.729], [6.878, 1.584, 11.576], [9.662, 6.306, 11.247], [1.669, 4.256, 12.551], [0.461, 9.756, 5.217], [6.035, 7.099, 12.677], [0.999, 1.764, 8.479], [4.194, 5.382, 10.762], [2.16, 6.698, 7.306], [0.958, 7.193, 9.54], [7.949, 4.23, 11.201], [4.944, 6.432, 6.843], [1.363, 0.512, 5.826], [7.811, 2.444, 9.289], [8.536, 8.514, 14.715], [7.773, 0.113, 8.071], [3.448, 0.699, 9.692], [8.379, 9.39, 5.9], [7.51, 6.508, 12.523], [7.14, 9.61, 6.957], [4.124, 10.233, 6.707], [3.674, 7.267, 7.478], [5.022, 1.453, 13.545], [10.28, 2.947, 6.307], [0.681, 6.838, 11.085], [7.004, 8.849, 14.915], [1.768, 9.708, 11.546], [7.926, 2.622, 10.906], [1.149, 2.962, 11.752], [0.056, 8.493, 7.363], [9.87, 8.713, 5.91], [5.361, 1.881, 12.045], [0.71, 9.492, 14.801], [1.129, 8.235, 11.79], [5.45, 3.501, 11.973], [6.627, 10.356, 15.166], [0.285, 1.274, 13.565], [9.252, 5.818, 6.36], [8.962, 2.128, 6.845], [5.53, 7.58, 11.202], [0.208, 1.654, 12.004], [9.746, 4.379, 5.716], [3.961, 7.389, 9.073], [6.796, 8.162, 7.621], [7.65, 5.815, 6.765], [4.055, 0.388, 8.2], [0.745, 3.134, 7.622], [2.826, 9.82, 10.319], [5.222, 6.653, 23.253], [6.967, 4.986, 19.367], [5.211, 0.652, 19.287], [8.888, 4.975, 18.642], [5.221, 2.769, 24.726], [7.185, 8.258, 20.73], [3.471, 4.065, 24.356], [2.006, 0.375, 19.551], [1.722, 2.77, 24.729], [6.973, 9.316, 24.354], [10.472, 0.286, 22.968], [6.971, 2.815, 22.772], [8.55, 1.638, 20.917], [5.224, 8.021, 24.724], [5.221, 10.461, 24.778], [6.763, 10.147, 20.137], [3.47, 2.814, 22.772], [1.806, 4.362, 18.185], [3.472, 9.315, 24.354], [8.982, 9.295, 20.862], [6.969, 4.065, 24.356], [10.465, 2.789, 20.518], [5.323, 1.772, 21.085], [3.501, 1.79, 19.232], [3.472, 0.287, 22.964], [8.416, 1.406, 17.7], [8.72, 6.651, 23.254], [10.475, 8.066, 22.768], [1.521, 9.229, 20.608], [8.88, 4.1, 20.558], [10.472, 9.313, 24.355], [0.088, 1.035, 19.396], [3.473, 5.538, 22.967], [8.679, 6.851, 17.821], [6.564, 2.296, 16.129], [1.721, 6.651, 23.252], [9.147, 4.74, 13.472], [10.418, 3.646, 18.579], [8.678, 6.848, 21.049], [8.722, 8.02, 24.725], [8.721, 10.462, 24.783], [6.93, 3.288, 20.694], [3.666, 4.445, 19.023], [3.444, 7.216, 18.868], [10.473, 2.813, 22.774], [8.762, 0.157, 19.372], [10.496, 7.828, 20.676], [3.506, 3.178, 20.687], [6.358, 7.705, 18.852], [5.223, 1.402, 23.254], [3.473, 8.064, 22.769], [1.721, 5.211, 24.779], [5.221, 5.211, 24.781], [5.169, 5.786, 19.315], [1.722, 1.401, 23.256], [8.723, 2.77, 24.729], [7.948, 9.361, 17.936], [5.193, 4.344, 20.981], [8.718, 5.211, 24.782], [6.97, 5.537, 22.966], [1.643, 3.987, 20.313], [6.975, 8.066, 22.768], [1.721, 8.02, 24.723], [6.974, 0.289, 22.966], [1.723, 10.461, 24.782], [3.261, 8.069, 20.68], [10.471, 4.065, 24.358], [10.231, 8.724, 18.759], [5.204, 7.137, 21.035], [1.723, 6.798, 21.184], [8.724, 1.403, 23.257], [10.469, 5.538, 22.968], [2.232, 1.174, 15.148], [6.584, 8.74, 17.679], [1.806, 1.627, 21.174], [7.964, 3.847, 17.31], [2.263, 2.807, 17.004], [4.259, 1.319, 16.457], [10.086, 7.455, 17.881], [4.838, 6.061, 17.301], [2.74, 1.405, 16.57], [5.512, 9.821, 17.779], [0.052, 6.669, 14.083], [10.191, 8.157, 14.942], [7.375, 2.458, 17.378], [2.349, 5.888, 17.043], [10.26, 5.218, 14.502], [6.455, 2.365, 18.729], [6.537, 8.037, 16.329], [0.257, 6.373, 18.862], [3.86, 9.865, 20.039], [3.529, 6.888, 17.229], [5.549, 1.174, 15.177], [0.982, 4.365, 14.029], [0.221, 7.67, 16.566], [3.472, 8.092, 16.413], [2.172, 0.339, 17.513], [9.989, 4.975, 15.935]]}, "structure_after_r2SCAN": {"cell_angstrom": [10.5, 10.5, 30.0], "elements": "O O O O O O Si O O O O O Si Si O O Si O O Si O O Si Si O O O Si O Si Si O O O O O Si O O O Si O O Si Si Si O Si Si Si Si Si O O Si Si O O O O O Si O O Si O O O O O O O Hf O Hf Hf O Hf Hf Hf O Hf O O O O O O O Hf Hf O Hf Hf O O O O Hf O O O Hf O O O O Hf O O O O O Hf O O O Hf Hf Hf O Hf O O O Hf Hf O O O O O O O O O O Hf Hf O O O Hf O O P O O O O P O P O O Al P O P O O O O P Al O O O O O", "tags": "11011101000011110100001111110101011001101010001011111001111110011000000121112121222212212121211121221121211211122111211112222122112212222121112211111111111111111111111111", "positions_angstrom": [[9.218, 2.103, 11.546], [0.564, 0.308, 11.208], [5.738, 10.232, 6.329], [5.013, 5.867, 13.172], [3.155, 4.061, 12.892], [4.389, 1.287, 10.836], [6.43, 6.566, 7.558], [1.505, 5.618, 11.674], [1.25, 0.537, 7.442], [0.655, 1.933, 5.322], [3.642, 8.702, 6.768], [6.142, 5.999, 9.079], [8.532, 5.43, 12.084], [4.958, 6.583, 10.034], [10.058, 1.323, 9.08], [2.323, 10.245, 12.966], [0.728, 7.141, 7.958], [2.262, 1.818, 9.458], [9.621, 7.134, 5.412], [8.644, 1.46, 8.297], [10.139, 5.967, 7.716], [3.02, 0.403, 5.649], [4.441, 4.709, 12.205], [1.287, 0.235, 14.13], [5.968, 8.246, 13.763], [6.846, 1.577, 11.544], [9.618, 6.315, 11.271], [1.621, 4.261, 12.534], [0.461, 9.756, 5.217], [5.975, 7.076, 12.686], [0.999, 1.764, 8.479], [4.185, 5.354, 10.738], [2.16, 6.698, 7.306], [0.928, 7.197, 9.545], [7.895, 4.239, 11.207], [4.944, 6.432, 6.843], [1.363, 0.512, 5.826], [7.802, 2.46, 9.268], [8.452, 8.48, 14.745], [7.773, 0.113, 8.071], [3.43, 0.688, 9.686], [8.379, 9.39, 5.9], [7.457, 6.502, 12.55], [7.14, 9.61, 6.957], [4.124, 10.233, 6.707], [3.674, 7.267, 7.478], [5.0, 1.422, 13.538], [10.28, 2.947, 6.307], [0.636, 6.849, 11.084], [6.921, 8.813, 14.937], [1.714, 9.717, 11.545], [7.881, 2.633, 10.883], [1.087, 2.976, 11.736], [0.056, 8.493, 7.363], [9.87, 8.713, 5.91], [5.337, 1.864, 12.035], [0.597, 9.511, 14.797], [1.068, 8.248, 11.796], [5.419, 3.483, 11.997], [6.535, 10.313, 15.212], [0.207, 1.294, 13.551], [9.252, 5.818, 6.36], [8.962, 2.128, 6.845], [5.491, 7.565, 11.211], [0.151, 1.667, 11.985], [9.746, 4.379, 5.716], [3.961, 7.389, 9.073], [6.796, 8.162, 7.621], [7.65, 5.815, 6.765], [4.055, 0.388, 8.2], [0.745, 3.134, 7.622], [2.783, 9.823, 10.327], [5.17, 6.652, 23.275], [6.921, 4.987, 19.386], [5.158, 0.632, 19.322], [8.827, 4.96, 18.63], [5.17, 2.768, 24.748], [7.134, 8.244, 20.754], [3.42, 4.064, 24.378], [1.946, 0.36, 19.566], [1.67, 2.769, 24.751], [6.921, 9.316, 24.376], [10.42, 0.286, 22.99], [6.92, 2.815, 22.794], [8.508, 1.626, 20.956], [5.173, 8.021, 24.746], [5.17, 10.461, 24.8], [6.712, 10.135, 20.178], [3.418, 2.814, 22.794], [1.752, 4.361, 18.194], [3.42, 9.315, 24.376], [8.934, 9.272, 20.879], [6.918, 4.065, 24.378], [10.408, 2.784, 20.529], [5.268, 1.76, 21.114], [3.449, 1.77, 19.254], [3.42, 0.287, 22.986], [8.337, 1.404, 17.76], [8.668, 6.651, 23.276], [10.424, 8.065, 22.79], [1.468, 9.209, 20.616], [8.821, 4.087, 20.558], [10.42, 9.312, 24.377], [0.036, 1.03, 19.422], [3.421, 5.537, 22.989], [8.631, 6.853, 17.85], [6.487, 2.252, 16.161], [1.67, 6.651, 23.274], [9.098, 4.746, 13.488], [10.365, 3.644, 18.6], [8.628, 6.832, 21.078], [8.671, 8.02, 24.747], [8.67, 10.462, 24.805], [6.878, 3.283, 20.713], [3.605, 4.43, 19.051], [3.402, 7.203, 18.894], [10.421, 2.812, 22.796], [8.722, 0.135, 19.398], [10.449, 7.806, 20.687], [3.452, 3.159, 20.703], [6.3, 7.696, 18.878], [5.171, 1.402, 23.276], [3.421, 8.064, 22.792], [1.67, 5.21, 24.801], [5.17, 5.211, 24.803], [5.117, 5.766, 19.331], [1.67, 1.401, 23.278], [8.672, 2.77, 24.751], [7.901, 9.343, 17.971], [5.143, 4.33, 21.001], [8.666, 5.211, 24.804], [6.919, 5.537, 22.988], [1.588, 3.973, 20.335], [6.924, 8.066, 22.791], [1.67, 8.019, 24.745], [6.923, 0.289, 22.988], [1.671, 10.46, 24.804], [3.211, 8.06, 20.699], [10.419, 4.065, 24.38], [10.186, 8.718, 18.778], [5.15, 7.119, 21.065], [1.673, 6.79, 21.209], [8.672, 1.402, 23.279], [10.418, 5.537, 22.99], [2.101, 1.187, 15.173], [6.537, 8.728, 17.706], [1.755, 1.614, 21.195], [7.883, 3.828, 17.324], [2.222, 2.794, 17.041], [4.173, 1.281, 16.431], [10.039, 7.454, 17.894], [4.785, 6.041, 17.32], [2.663, 1.39, 16.574], [5.471, 9.818, 17.81], [0.009, 6.664, 14.116], [10.114, 8.151, 14.95], [7.29, 2.439, 17.406], [2.304, 5.884, 17.058], [10.219, 5.208, 14.508], [6.367, 2.371, 18.755], [6.482, 8.009, 16.368], [0.219, 6.371, 18.865], [3.806, 9.857, 20.081], [3.484, 6.879, 17.248], [5.482, 1.148, 15.175], [0.944, 4.371, 14.02], [0.157, 7.681, 16.578], [3.43, 8.096, 16.456], [2.105, 0.33, 17.532], [9.957, 4.945, 15.944]]}, "run_times": ["melt and quench of 2 cells with the learned potential PET-MAD, 64 runs (170 atoms): 2,314 to 6,516 s each on 4 vCPUs (AMD EPYC, Intel Xeon).", "r²SCAN relaxation, 128 runs (170 atoms): 113 to 1,440 s each on 16 vCPUs (AMD EPYC, Intel Xeon).", "HSE06 single point, 3 runs (170 atoms): 576 to 967 s each on 16 vCPUs (AMD EPYC, Intel Xeon)."]}